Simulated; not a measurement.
{"formula": "Ca2Sb2O7", "space_group": "Fd-3m", "property": "infrared spectrum", "method": {"name": "r²SCAN, from the harmonic vibrations at Γ and the Born charges", "program": "dft", "known_error": "In our tests of r²SCAN on 200 measured infrared and Raman lines of 41 crystals, half of the frequencies were within 1.6% and nine in ten within 7%, soft ones worst, but no intensity was compared with a measurement."}, "notes": ["By symmetry, the optical modes are A1g + Eg + 4T2g, seen in Raman spectra alone; 7T1u, seen in infrared spectra alone; and 3A2u + 3Eu + 2T1g + 4T2u, seen in neither.", "Only a few kinds of bond are examined in naming a mode's motion, so it may also stretch others.", "The lines are at their harmonic, transverse frequencies. Stability away from Γ wasn't calculated. Intensities are areas, averaged over directions and for a mole of the formula as it's written. A relative one has the largest as 100, and is null where symmetry forbids the line. Only the main shares of the kinetic energy are given.", "The values leave out spin–orbit coupling."], "caution": "The crystal's structure or ground state is in some doubt; see the notes after the results.", "values": {"infrared_active_lines": 7, "strongest_line_cm-1": 684, "its_intensity_km_per_mol": 2907, "total_intensity_km_per_mol": 8444, "highest_polar_longitudinal_frequency_cm-1": 780, "lines": [{"frequency_cm-1": 140, "symmetry": "T1u", "relative_intensity": 0, "raman_active": false, "kinetic_energy": "Ca 56%, Sb 29%, O 15%"}, {"frequency_cm-1": 142, "symmetry": "T2u", "relative_intensity": null, "raman_active": false, "kinetic_energy": "Ca 59%, Sb 36%"}, {"frequency_cm-1": 148, "symmetry": "Eu", "relative_intensity": null, "raman_active": false, "kinetic_energy": "Ca 44%, Sb 42%"}, {"frequency_cm-1": 168, "symmetry": "T2u", "relative_intensity": null, "raman_active": false, "kinetic_energy": "Sb 52%, Ca 41%"}, {"frequency_cm-1": 207, "symmetry": "T1u", "relative_intensity": 9, "raman_active": false, "kinetic_energy": "Ca 71%, Sb 17%"}, {"frequency_cm-1": 230, "symmetry": "Eu", "relative_intensity": null, "raman_active": false, "kinetic_energy": "Ca 54%, O 26%, Sb 20%"}, {"frequency_cm-1": 236, "symmetry": "T1g", "relative_intensity": null, "raman_active": false, "kinetic_energy": "O 100%"}, {"frequency_cm-1": 239, "symmetry": "T1u", "relative_intensity": 59, "raman_active": false, "kinetic_energy": "Sb 45%, O 38%, Ca 16%"}, {"frequency_cm-1": 278, "symmetry": "T2u", "relative_intensity": null, "raman_active": false, "kinetic_energy": "O 93%"}, {"frequency_cm-1": 309, "symmetry": "T2g", "relative_intensity": null, "raman_active": true, "kinetic_energy": "O 100%"}, {"frequency_cm-1": 341, "symmetry": "A2u", "relative_intensity": null, "raman_active": false, "kinetic_energy": "Sb 98%"}, {"frequency_cm-1": 361, "symmetry": "T1u", "relative_intensity": 16, "raman_active": false, "kinetic_energy": "O 74%"}, {"frequency_cm-1": 375, "symmetry": "Eg", "relative_intensity": null, "raman_active": true, "kinetic_energy": "O 100%"}, {"frequency_cm-1": 375, "symmetry": "T1u", "relative_intensity": 68, "raman_active": false, "kinetic_energy": "O 77%, Ca 22%"}, {"frequency_cm-1": 376, "symmetry": "A2u", "relative_intensity": null, "raman_active": false, "kinetic_energy": "Ca 96%"}, {"frequency_cm-1": 398, "symmetry": "T2g", "relative_intensity": null, "raman_active": true, "kinetic_energy": "O 100%"}, {"frequency_cm-1": 450, "symmetry": "T1u", "relative_intensity": 38, "raman_active": false, "kinetic_energy": "O 65%, Sb 33%"}, {"frequency_cm-1": 474, "symmetry": "Eu", "relative_intensity": null, "raman_active": false, "kinetic_energy": "O 60%, Sb 38%"}, {"frequency_cm-1": 486, "symmetry": "T2g", "relative_intensity": null, "raman_active": true, "kinetic_energy": "O 100%"}, {"frequency_cm-1": 489, "symmetry": "A2u", "relative_intensity": null, "raman_active": false, "kinetic_energy": "O 97%"}, {"frequency_cm-1": 507, "symmetry": "A1g", "relative_intensity": null, "raman_active": true, "kinetic_energy": "O 100%"}, {"frequency_cm-1": 595, "symmetry": "T1g", "relative_intensity": null, "raman_active": false, "kinetic_energy": "O 100%", "motion": "stretches Sb–O"}, {"frequency_cm-1": 684, "symmetry": "T1u", "relative_intensity": 100, "raman_active": false, "kinetic_energy": "O 94%", "motion": "stretches Sb–O"}, {"frequency_cm-1": 744, "symmetry": "T2u", "relative_intensity": null, "raman_active": false, "kinetic_energy": "O 95%", "motion": "stretches Sb–O"}, {"frequency_cm-1": 810, "symmetry": "T2g", "relative_intensity": null, "raman_active": true, "kinetic_energy": "O 100%", "motion": "stretches Sb–O"}]}, "structure": {"origin_choice": 2, "cell": {"a": 10.344}, "sites": [["Ca", "16c", 0, 0, 0], ["Sb", "16d", 0.5, 0.5, 0.5], ["O", "8a", 0.125, 0.125, 0.125], ["O", "48f", 0.4271, 0.125, 0.125]], "relaxed_in": "r²SCAN", "starting_structure": "a calculated one from the Materials Project"}, "ground_state": {"method": "r²SCAN", "program": "dft", "energy_above_hull_meV_per_atom": 27, "magnetic_order": "none"}, "notes_on_the_results": {"notes": ["The Born charges, as means over directions and each element's atoms, are 2.45 for Ca, 5.00 for Sb and −2.13 for O. A line's dipole needn't follow from the mean Born charges, since their principal values run from −3.07 to −1.44 for O. A flat surface's strongest phonon polariton, at which the permittivity is −1, lies at 756 cm⁻¹.", "The remaining notes are on the crystal's structure and ground state.", "The crystal lies 27 meV per atom above another structure of this formula, one from the Materials Project in space group Imma.", "At its size, the gap in r²SCAN is typically 20 to 40% too narrow, by our tests, and can be under half the real one."]}, "run_times": {"this_property": ["r²SCAN DFPT Γ-point phonons, permittivity and Born charges with their ground state (22 atoms, 5×5×5 k-mesh, 7×7×7 k-mesh for the density and further k-points of its own for the field's response): 2.2 min on 16 vCPUs (AMD EPYC)."]}}